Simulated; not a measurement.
{"formula": "KAgCoCl5", "space_group": "C2/c", "property": "electric field gradients and quadrupole couplings", "method": {"name": "r²SCAN+U+rVV10 (U = 2.3 eV on Co)", "program": "dft", "known_error": "In our tests on 74 crystals, none a known magnet or with a U, 83 quadrupole couplings lay typically 10% from the measured ones, but small ones can be far off, and in four salts with nearly degenerate d orbitals Fe's Mössbauer splittings were mostly 1.6 to 3 times too large."}, "notes": ["The gradients are for atoms at rest. Vzz is the tensor's principal value of largest size. A coupling is the size of eQVzz/h, for the isotope's tabulated quadrupole moment Q (Stone, IAEA, INDC(NDS)-0833, 2021). A site's number counts its element's sites in the structure's order.", "The remaining notes are on the crystal's structure and ground state.", "A non-collinear magnetic order, of which none was calculated, may be lower.", "In our tests on five chlorides and bromides, the gap in r²SCAN with a U was up to 1.5 eV too narrow.", "r²SCAN+U+rVV10 can choose the wrong magnetic order, or give one to a crystal that really has none."], "caution": "Some of these results are doubtful; see the notes after them.", "structure": {"cell": {"a": 8.836, "b": 11.266, "c": 8.869, "beta": 110.76}, "sites": [["K", "4e", 0, 0.3607, 0.25], ["Ag", "4a", 0, 0, 0], ["Co", "4e", 0, 0.6966, 0.25], ["Cl", "4e", 0, 0.0802, 0.25], ["Cl", "8f", 0.1301, 0.194, 0.6156], ["Cl", "8f", 0.1718, 0.4149, 0.949]], "relaxed_in": "r²SCAN+U+rVV10 (U = 2.3 eV on Co)", "starting_structure": "a calculated one from the Alexandria database"}, "values": {"sites": {"K": {"Vzz_1e21_V_per_m2": 1.35, "asymmetry": 0.07, "isotope": "39K", "quadrupole_coupling_size_MHz": 1.97, "highest_NQR_line_MHz": 0.985}, "Ag": {"Vzz_1e21_V_per_m2": -7.41, "asymmetry": 0.51}, "Co": {"Vzz_1e21_V_per_m2": -2.66, "asymmetry": 0.3, "isotope": "59Co", "quadrupole_coupling_size_MHz": 27.0, "highest_NQR_line_MHz": 5.73}, "Cl1": {"Vzz_1e21_V_per_m2": 23.7, "asymmetry": 0.31, "Vzz_axis": "along c", "isotope": "35Cl", "quadrupole_coupling_size_MHz": 46.9, "highest_NQR_line_MHz": 23.8}, "Cl2": {"Vzz_1e21_V_per_m2": 12.1, "asymmetry": 0.81, "isotope": "35Cl", "quadrupole_coupling_size_MHz": 23.9, "highest_NQR_line_MHz": 13.2}, "Cl3": {"Vzz_1e21_V_per_m2": 9.21, "asymmetry": 0.29, "Vzz_axis": "towards a neighbouring Co", "isotope": "35Cl", "quadrupole_coupling_size_MHz": 18.2, "highest_NQR_line_MHz": 9.22}}}, "ground_state": {"method": "r²SCAN+U+rVV10", "program": "dft", "energy_above_hull_meV_per_atom": 50, "magnetic_order": "antiferromagnetic", "kind_of_order_is_decided_in_this_method": false}, "notes_on_the_results": {"notes": ["By Löwdin's projections, Cl1's p orbital along the axis of Vzz holds 1.58 electrons, and the two across it 1.95 each on average; Cl2's p orbital along the axis of Vzz holds 1.73 electrons, and the two across it 1.92 each on average; Cl3's p orbital along the axis of Vzz holds 1.79 electrons, and the two across it 1.94 each on average. These counts move charge from anions to cations, so they compare only between sites with like neighbours, and to about 0.03 electron. In our tests such counts followed large changes of a gradient, but not always those of about 10%.", "The gradients are those of the magnetic state, whose order, uneven filling of the orbitals or slight distortion can give a site a gradient or an asymmetry that the structure's symmetry forbids. Where it makes a site's atoms differ, the largest is given. Vzz runs from +11.6 to +12.1 at Cl2. An NQR line leaves out the hyperfine field of that order, which would split it.", "Where the asymmetry is near 1, Vzz's sign and axis say little.", "The remaining notes are on the crystal's structure and ground state.", "The magnetic order is undecided, since the lowest states are too close to rank with confidence.", "The electrons with a U may settle in several states, and this is the lowest that a search found in this cell."]}, "run_times": {"this_property": ["r²SCAN+U+rVV10 single point with electric field gradients (32 atoms, 120 k-points, spin-polarised): 13 min on 16 vCPUs (Intel Xeon).", "r²SCAN+U+rVV10 single point (32 atoms, 120 k-points, spin-polarised): 10 min on 16 vCPUs (Intel Xeon).", "Together these used 6.3 vCPU-hours."]}}